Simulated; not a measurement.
{"formula": "ReC2O2I2", "space_group": "R-3", "property": "band gap and magnetic moments under pressure", "method": {"name": "r²SCAN+rVV10, from cells of slightly less and more volume with the shape and atoms relaxed, at 0 K", "program": "dft", "known_error": "In our tests of r²SCAN on nine mostly stiff crystals without moments, the gap's dE/d ln V was on average 1.0 eV from the measured one and its dE/dP 7 meV per GPa, though a soft crystal's error per GPa can be many times that, and those tests say nothing of a magnet's slopes."}, "notes": ["Its molecules, chains or layers are only weakly bound to one another, so the modulus, and any slope per GPa, is rough.", "The slopes leave out spin–orbit coupling, which can change them.", "The remaining notes are on the crystal's structure and ground state.", "Without a U, the gap in r²SCAN+rVV10 of a compound with moments on an open d shell can be several times too narrow.", "With spin–orbit coupling a gap in r²SCAN+rVV10 is usually too narrow, so it needn't be nearer the real one than the gap without.", "The magnetic orders were compared without spin–orbit coupling, which is strong on Re, and can change which is lowest.", "r²SCAN+rVV10 can choose the wrong magnetic order, or give one to a crystal that really has none."], "caution": "The crystal's structure or ground state is in some doubt; see the notes after the results.", "values": {"gap_slope_with_pressure_meV_per_GPa": -149, "gap_slope_with_log_volume_eV": 1.49, "least_direct_gap_slope_with_log_volume_eV": 1.3, "log_moment_slope_with_log_volume": 0.19, "hydrostatic_bulk_modulus_GPa": 10.0}, "structure": {"cell": {"a": 6.9, "c": 36.274}, "sites": [["Re", "3a", 0, 0, 0], ["Re", "6c", 0, 0, 0.0946], ["C", "18f", 0.0132, 0.2379, 0.8769], ["O", "18f", 0.0248, 0.3882, 0.8612], ["I", "18f", 0.0035, 0.3195, 0.0448]], "relaxed_in": "r²SCAN+rVV10", "starting_structure": "a measured one from the Crystallography Open Database"}, "ground_state": {"method": "r²SCAN+rVV10", "program": "dft", "energy_above_hull_meV_per_atom": 185, "band_gap_eV": 1.02, "band_gap_with_spin_orbit_eV": 0.85, "magnetic_order": "antiferromagnetic"}, "notes_on_the_results": {"notes": ["With 2% less and more volume (steps of 0.02 in ln V), and the shape and atoms relaxed, in the same magnetic order, the pressure changes by +0.22 and −0.18 GPa, which is a bulk modulus of 10.0 GPa. Each 1% of volume changes a by 0.39% and c by 0.23%.", "The r²SCAN+rVV10 gap changes by −31 meV when squeezed and by +29 meV when stretched, so dE/d ln V is 1.49 eV and dE/dP is −149.0 meV per GPa.", "The least direct gap changes by −27 meV when squeezed and by +25 meV when stretched, so its dE/d ln V is 1.30 eV and its dE/dP is −130.0 meV per GPa.", "The integral of the spin density's size, which is 0.16 μB per atom, changes by −0.39% when squeezed and by +0.35% when stretched, so d ln m/d ln V is 0.19.", "The remaining notes are on the crystal's structure and ground state.", "A non-collinear magnetic order, of which none was calculated, is likely to be lower.", "The ground state's band edges weren't searched for again with spin–orbit coupling, so its gap with that may be too wide."]}, "run_times": {"this_property": ["r²SCAN+rVV10 relaxation in a fixed cell, 11 runs (42 atoms, 48 k-points, spin-polarised): from 1.7 min (3 steps) to 10 min (6 steps) on 16 vCPUs, summing to 52 min.", "r²SCAN+rVV10 single point with band energies, 3 runs (42 atoms, 48 k-points, bands at 52 k-points, spin-polarised): 2.3 to 3.9 min each on 16 vCPUs (Intel Xeon), summing to 8.8 min.", "Together these used 16 vCPU-hours."]}}